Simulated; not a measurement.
{"formula": "Rb2KZrOF5", "space_group": "I4mm", "property": "Bader charges", "method": {"name": "r²SCAN, with Bader's analysis of the density", "program": "our DFT code", "known_error": "In our tests on over 100 crystals, our DFT code's and VASP's mean charges of an element differed by 0.01 e in the median, and by about 0.3 e at most, in perchlorates, where our DFT code's match a calculation with all the electrons."}, "notes": ["A Bader charge is not an oxidation state: in a salt it's usually smaller, and in an alloy it also counts how the atoms share the space.", "Our own script averages the atoms' charges, and gives any maximum of the density on a bond between two like atoms of a non-metal or metalloid to those atoms.", "The remaining notes are on the crystal's structure and ground state.", "The gap of a halide in r²SCAN is typically 25 to 35% too narrow, by our tests."], "values": {"mean_charges_e": {"Rb": 0.91, "K": 0.88, "Zr": 2.71, "O": -1.3, "F": -0.82}, "mean_basin_volumes_Å3": {"Rb": 28.2, "K": 17.9, "Zr": 10.2, "O": 20.4, "F": 17.3}}, "structure": {"cell": {"a": 6.44, "c": 9.246}, "sites": [["Rb", "4b", 0, 0.5, 0], ["K", "2a", 0, 0, 0.2339], ["Zr", "2a", 0, 0, 0.7499], ["O", "2a", 0, 0, 0.9513], ["F", "2a", 0, 0, 0.5107], ["F", "8c", 0.2245, 0.2245, 0.7212]], "relaxed_in": "r²SCAN", "starting_structure": "a calculated one from the Materials Project"}, "ground_state": {"method": "r²SCAN", "program": "our DFT code", "energy_above_hull_meV_per_atom": 32, "magnetic_order": "none"}, "run_times": {"this_property": ["Our DFT code, r²SCAN single point with Bader charges (10 atoms, 200 k-points): 16 s on 4 vCPUs (Intel Xeon)."]}}